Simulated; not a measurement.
{"material": "amorphous SiO₂/largely crystalline HfO₂ with an oxide layer of 50% Be and 50% Cs", "family": "dipole layers between amorphous silica and largely crystalline hafnia", "design": {"dopant": "Cs", "codopant": "Be", "share": 50}, "added_cations_1e14_per_cm2": {"Be": 3.63, "Cs": 3.63}, "method": "Learned potentials made this structure. NEP89 quenched the two films, and PET-MAD relaxed them, and then, with every mass set to 25 u, melted the middle of the stack at 5000 K, held it at 3200 K for 4.5 ps, cooled it to 1400 K in 9 ps and then to 100 K, and relaxed it. r²SCAN at 500 eV (PAW, Γ point, dipole correction) then relaxed it for up to 12 steps, towards 0.12 eV/Å. Atoms tagged 0 stayed where the potentials put them, and those tagged 2 moved as one body. The undoped stacks' and crystalline oxides' values were calculated beforehand in the DFT code, with the same PAW files. A threshold shift is the vacuum step of a blank, which is the same stack with a layer of HfO₂, less this stack's.", "check_against_measurements": "This method missed its check: for six elements, differences between mean shifts were 0.32 V off, where 0.25 was allowed and predicting no change gives 0.44. That supports a large change's direction, and not its size. The other quantities are unchecked. No measured shift was compared for Be. No measured shift was compared for Cs.", "limits": "There is no silicon channel, gate metal or fixed charge, and the layer was put at the interface by hand. The potentials have no explicit long-range electrostatics. PET-MAD's energies favour large dipoles more than r²SCAN's do, so it probably exaggerates differences between layers. The slab's free faces can set its gap. The melt's height is fixed by an assumed volume for each oxide, which the added thickness mostly repeats.", "note": "This is one small glass. Its step scatters from glass to glass by 0.6 to 1.2 V, depending on the layer, so only the mean of many is a prediction. A state's shares are as the DFT code divides it among the atoms, and another division would give other shares.", "zero_of_the_shifts": "The blank only adds HfO₂ to HfO₂, which should shift nothing, yet its vacuum step lies 0.26 ± 0.05 V from that of the stack with no layer, for an unknown cause. So the zero of these shifts is unsure by about that much, and those from the blank were mostly more negative than the measured ones.", "threshold_shift_of_all_cells_V": {"mean": -1.373, "standard_error": 0.101, "cells": 124, "mean_from_the_stack_with_no_layer": -1.105}, "r2SCAN": {"vacuum_step_hafnia_less_silica_eV": 0.751, "slab_gap_eV": 3.53, "highest_filled_state_shares": {"O": 0.95, "Si": 0.0, "Hf": 0.05, "Cs": 0.0, "Be": 0.0}, "lowest_empty_state_shares": {"O": 0.69, "Si": 0.26, "Hf": 0.01, "Cs": 0.04, "Be": 0.0}, "threshold_shift_V": -2.09, "largest_force_left_eV_per_angstrom": 0.174, "dopants": {"Be": {"effective_coordination_number": 2.98, "oxygen_bond_angstrom": 1.543, "share_of_its_oxygens_on_Si": 0.3, "share_of_its_oxygens_on_Hf": 0.7}, "Cs": {"effective_coordination_number": 6.36, "oxygen_bond_angstrom": 3.133, "share_of_its_oxygens_on_Si": 0.73, "share_of_its_oxygens_on_Hf": 0.35}}, "Si_O_Si_bridges": 43, "oxygens_on_one_Si": 10, "O_O_bonds": 0}, "structure_from_the_learned_potentials": {"cell_angstrom": [10.5, 10.5, 29.0], "elements": "O Si O O O O Si O O O Si O O O Si O O Si O Si O Si O O O Si O Si Si O Si Si O O O O Si O O O O O Si O O O O O Si Si Si Si O O O O O O O O Si O O Si Si Si O O Si O Si O Hf O O O Hf Hf Hf O O O Hf Hf O O O Hf Hf O O Hf O O O O Hf O O Hf Hf Hf O O O O O O Hf O Hf O O O O O Hf O Hf Hf O Hf O Hf O O O O O O Hf O Hf O O O O O Hf Hf O O O O O Cs O O Be Cs O Be Cs O Cs Be Be O", "tags": "10101111011001011011101010001011110111000010000100101010010000010110110022222221112212211212111112211222112221112121212121212121221122121211121111111111111111", "positions_angstrom": [[7.581, 2.599, 13.113], [9.276, 6.598, 8.755], [1.307, 10.409, 10.337], [2.996, 5.014, 5.038], [8.054, 3.052, 10.56], [2.91, 8.795, 15.821], [9.82, 5.836, 11.619], [0.311, 2.305, 10.993], [1.563, 6.036, 6.769], [8.886, 6.36, 10.32], [4.068, 1.883, 14.416], [9.256, 2.443, 7.322], [2.486, 1.594, 8.762], [7.716, 10.388, 13.341], [8.118, 1.306, 7.211], [9.129, 0.548, 10.238], [4.394, 6.108, 12.175], [5.619, 5.34, 8.309], [3.63, 1.031, 10.988], [2.76, 0.398, 9.78], [9.162, 4.612, 12.462], [3.418, 9.474, 7.292], [4.158, 3.94, 17.982], [8.483, 7.932, 8.236], [5.431, 1.254, 13.736], [4.455, 5.193, 5.741], [5.246, 6.572, 5.378], [1.819, 4.564, 6.105], [6.844, 1.144, 12.912], [4.248, 5.209, 7.399], [3.506, 2.566, 11.598], [0.96, 3.585, 10.238], [3.456, 5.604, 16.221], [0.538, 5.055, 10.827], [0.328, 7.123, 8.701], [3.36, 10.4, 17.912], [0.026, 0.694, 11.094], [4.879, 3.397, 11.524], [0.644, 3.569, 8.609], [4.739, 2.2, 7.455], [10.146, 8.079, 6.327], [4.772, 8.794, 6.716], [2.679, 10.283, 16.43], [6.522, 4.073, 7.79], [7.016, 1.912, 6.177], [3.622, 9.763, 8.895], [6.17, 6.789, 7.837], [6.668, 0.973, 11.247], [5.922, 2.996, 6.699], [5.887, 7.631, 6.463], [7.793, 1.485, 10.171], [8.675, 8.676, 6.811], [3.12, 2.353, 13.162], [8.685, 10.321, 6.86], [2.517, 3.479, 10.683], [0.257, 4.085, 6.002], [2.465, 3.141, 6.626], [10.156, 7.052, 12.59], [2.119, 8.528, 7.145], [7.323, 1.287, 8.626], [10.026, 3.853, 7.456], [3.101, 0.407, 6.559], [5.366, 3.873, 5.439], [5.23, 5.007, 11.466], [0.922, 7.451, 7.208], [7.856, 3.768, 12.032], [6.765, 4.956, 12.026], [9.201, 5.213, 7.856], [3.353, 4.004, 16.477], [5.379, 5.396, 9.862], [3.167, 1.871, 7.307], [7.318, 8.254, 5.973], [9.714, 2.377, 22.433], [8.359, 9.38, 23.893], [3.109, 5.876, 23.903], [8.359, 5.876, 23.894], [9.727, 5.875, 22.426], [7.058, 4.124, 23.532], [9.727, 9.378, 22.424], [9.112, 5.983, 20.154], [7.931, 0.288, 16.14], [1.89, 3.414, 16.654], [1.812, 7.626, 23.533], [7.064, 7.627, 23.524], [1.778, 2.253, 19.238], [8.301, 0.64, 21.943], [5.909, 2.379, 23.961], [8.54, 4.051, 19.726], [8.424, 7.887, 19.593], [3.051, 4.119, 21.952], [9.691, 0.702, 18.21], [1.804, 0.628, 23.54], [9.522, 9.377, 20.369], [1.676, 9.432, 20.048], [5.967, 8.975, 16.698], [6.781, 4.62, 18.668], [0.326, 2.343, 17.507], [0.657, 2.377, 23.962], [5.58, 4.124, 22.148], [5.229, 5.922, 18.631], [2.845, 3.885, 19.881], [4.475, 5.877, 22.43], [0.331, 4.124, 22.15], [5.919, 5.882, 23.953], [4.41, 5.524, 20.288], [9.603, 2.393, 20.406], [3.063, 7.629, 21.948], [5.579, 0.631, 22.148], [4.463, 2.378, 22.439], [1.829, 5.582, 19.857], [2.815, 0.484, 19.851], [3.902, 7.535, 18.428], [5.92, 9.375, 23.954], [1.101, 0.146, 16.565], [5.59, 7.628, 22.136], [1.209, 7.504, 18.048], [7.058, 0.63, 23.532], [7.067, 2.775, 16.574], [4.474, 9.378, 22.432], [8.541, 0.653, 19.858], [3.1, 2.38, 23.921], [5.391, 9.219, 18.582], [8.302, 4.118, 21.944], [5.973, 2.624, 18.139], [0.668, 5.88, 23.957], [9.771, 3.843, 18.206], [3.108, 9.38, 23.904], [4.333, 9.617, 20.302], [0.331, 0.631, 22.149], [3.05, 0.64, 21.954], [2.088, 7.116, 16.396], [0.712, 6.922, 15.067], [1.806, 4.124, 23.539], [8.351, 2.379, 23.912], [9.693, 9.026, 14.603], [0.342, 7.627, 22.14], [4.217, 2.34, 20.268], [8.314, 7.629, 21.939], [9.635, 9.816, 16.603], [2.301, 7.556, 19.725], [7.159, 9.689, 19.501], [0.667, 9.374, 23.956], [6.48, 7.36, 19.05], [9.672, 2.188, 15.936], [9.043, 8.341, 17.724], [2.271, 7.569, 11.195], [3.4, 0.745, 15.317], [5.8, 0.685, 17.779], [10.367, 7.694, 14.067], [5.463, 7.902, 14.26], [10.313, 0.078, 12.525], [9.231, 10.047, 13.492], [6.492, 8.481, 10.514], [4.276, 3.17, 15.407], [8.82, 5.126, 15.784], [8.204, 1.849, 16.139], [6.555, 10.366, 16.663], [7.266, 2.267, 19.564]]}, "structure_after_r2SCAN": {"cell_angstrom": [10.5, 10.5, 29.0], "elements": "O Si O O O O Si O O O Si O O O Si O O Si O Si O Si O O O Si O Si Si O Si Si O O O O Si O O O O O Si O O O O O Si Si Si Si O O O O O O O O Si O O Si Si Si O O Si O Si O Hf O O O Hf Hf Hf O O O Hf Hf O O O Hf Hf O O Hf O O O O Hf O O Hf Hf Hf O O O O O O Hf O Hf O O O O O Hf O Hf Hf O Hf O Hf O O O O O O Hf O Hf O O O O O Hf Hf O O O O O Cs O O Be Cs O Be Cs O Cs Be Be O", "tags": "10101111011001011011101010001011110111000010000100101010010000010110110022222221112212211212111112211222112221112121212121212121221122121211121111111111111111", "positions_angstrom": [[7.578, 2.54, 13.05], [9.276, 6.598, 8.755], [1.32, 10.362, 10.28], [2.996, 5.014, 5.038], [8.072, 3.01, 10.516], [3.056, 8.391, 15.54], [9.891, 5.765, 11.556], [0.348, 2.259, 10.965], [1.563, 6.036, 6.769], [8.9, 6.305, 10.305], [4.14, 1.559, 14.291], [9.256, 2.443, 7.322], [2.486, 1.594, 8.762], [7.894, 10.338, 13.242], [8.118, 1.306, 7.211], [9.172, 0.51, 10.207], [4.404, 6.058, 12.171], [5.619, 5.34, 8.309], [3.665, 0.97, 10.948], [2.764, 0.371, 9.754], [9.187, 4.555, 12.398], [3.418, 9.474, 7.292], [4.222, 3.487, 17.809], [8.483, 7.932, 8.236], [5.49, 0.988, 13.576], [4.455, 5.193, 5.741], [5.246, 6.572, 5.378], [1.819, 4.564, 6.105], [6.941, 1.034, 12.846], [4.248, 5.209, 7.399], [3.546, 2.492, 11.573], [1.009, 3.539, 10.222], [3.49, 5.132, 15.976], [0.593, 4.997, 10.787], [0.328, 7.123, 8.701], [3.496, 9.938, 17.674], [0.071, 0.651, 11.06], [4.911, 3.338, 11.496], [0.644, 3.569, 8.609], [4.739, 2.2, 7.455], [10.146, 8.079, 6.327], [4.772, 8.794, 6.716], [2.802, 9.855, 16.206], [6.522, 4.073, 7.79], [7.016, 1.912, 6.177], [3.622, 9.763, 8.895], [6.17, 6.789, 7.837], [6.718, 0.887, 11.196], [5.922, 2.996, 6.699], [5.887, 7.631, 6.463], [7.832, 1.437, 10.15], [8.675, 8.676, 6.811], [3.181, 2.205, 13.124], [8.685, 10.321, 6.86], [2.561, 3.411, 10.671], [0.257, 4.085, 6.002], [2.465, 3.141, 6.626], [10.246, 6.967, 12.516], [2.119, 8.528, 7.145], [7.323, 1.287, 8.626], [10.026, 3.853, 7.456], [3.101, 0.407, 6.559], [5.366, 3.873, 5.439], [5.227, 4.952, 11.446], [0.922, 7.451, 7.208], [7.874, 3.719, 11.982], [6.773, 4.904, 12.005], [9.201, 5.213, 7.856], [3.418, 3.565, 16.332], [5.398, 5.359, 9.859], [3.167, 1.871, 7.307], [7.318, 8.254, 5.973], [9.834, 1.835, 22.185], [8.479, 8.839, 23.646], [3.229, 5.335, 23.655], [8.479, 5.334, 23.647], [9.847, 5.334, 22.178], [7.178, 3.582, 23.284], [9.847, 8.836, 22.177], [9.205, 5.442, 19.908], [8.087, -0.233, 16.014], [1.975, 2.928, 16.435], [1.932, 7.085, 23.285], [7.184, 7.086, 23.277], [1.882, 1.754, 19.017], [8.421, 0.099, 21.695], [6.029, 1.837, 23.713], [8.629, 3.514, 19.496], [8.517, 7.344, 19.377], [3.171, 3.577, 21.704], [9.818, 0.195, 18.015], [1.924, 0.087, 23.292], [9.609, 8.842, 20.116], [1.755, 8.986, 19.839], [6.045, 8.494, 16.391], [6.876, 4.1, 18.426], [0.438, 1.82, 17.307], [0.777, 1.835, 23.715], [5.7, 3.583, 21.9], [5.342, 5.404, 18.422], [2.937, 3.404, 19.658], [4.595, 5.335, 22.183], [0.451, 3.583, 21.902], [6.039, 5.34, 23.705], [4.552, 5.06, 20.084], [9.698, 1.855, 20.161], [3.183, 7.087, 21.701], [5.699, 0.089, 21.901], [4.582, 1.836, 22.192], [2.041, 5.151, 19.522], [2.917, 0.007, 19.622], [4.015, 7.0, 18.044], [6.04, 8.834, 23.707], [1.231, -0.31, 16.381], [5.71, 7.087, 21.889], [1.358, 7.207, 17.874], [7.178, 0.088, 23.284], [7.199, 2.265, 16.353], [4.594, 8.837, 22.185], [8.623, 0.121, 19.638], [3.22, 1.838, 23.673], [5.508, 8.714, 18.298], [8.422, 3.576, 21.696], [6.066, 2.115, 17.902], [0.788, 5.339, 23.709], [9.879, 3.322, 17.988], [3.228, 8.838, 23.657], [4.349, 8.932, 20.011], [0.451, 0.09, 21.902], [3.17, 0.099, 21.706], [2.258, 6.751, 16.276], [0.826, 6.676, 14.962], [1.926, 3.582, 23.291], [8.471, 1.837, 23.664], [9.828, 8.8, 14.432], [0.461, 7.086, 21.892], [4.327, 1.814, 20.0], [8.434, 7.087, 21.691], [9.778, 9.298, 16.487], [2.533, 7.171, 19.525], [7.239, 9.166, 19.271], [0.787, 8.832, 23.708], [6.586, 6.853, 18.756], [9.802, 1.677, 15.719], [9.123, 7.769, 17.493], [2.549, 8.324, 12.518], [3.431, 0.358, 15.064], [5.925, 0.18, 17.532], [10.438, 7.447, 13.999], [5.926, 6.477, 14.624], [10.448, 0.017, 12.492], [9.381, 9.937, 13.448], [6.623, 8.326, 10.896], [4.453, 2.748, 15.352], [9.149, 4.599, 15.609], [8.339, 1.326, 15.962], [6.671, 9.866, 16.405], [7.357, 1.742, 19.313]]}, "run_times": ["melt and quench of 2 cells with the learned potential PET-MAD, 64 runs (158 atoms): 2,095 to 4,221 s each on 4 vCPUs (AMD EPYC, Intel Xeon).", "r²SCAN relaxation, 125 runs (158 atoms): 93 to 1,151 s each on 16 vCPUs (AMD EPYC, Intel Xeon).", "HSE06 single point, 4 runs (158 atoms): 336 to 896 s each on 16 vCPUs (AMD EPYC, Intel Xeon)."]}